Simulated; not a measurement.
{"formula": "Be0.5Mn0.5Se", "space_group": "F-43m", "property": "random alloy", "of": {"alloy": "Be1-xMnxSe", "x": 0.5}, "method": {"name": "r²SCAN on a special quasirandom cell of 64 atoms, at 0 K and without the entropy of mixing; the gap is HSE06's without spin–orbit coupling, from that cell's highest filled level to its lowest empty one", "program": "The DFT code, and icet 4.0 for the arrangement", "known_error": "In our tests on eight chalcogenides of divalent manganese, HSE06 missed the measured gap by 0.3 eV on average, and was about 1 eV too narrow in the one oxide."}, "notes": ["The gap is that of one small arrangement, whose outermost levels may lie on a few atoms, so it can differ in a larger cell.", "The cell's spins were started in the antiferromagnetic order that was found for MnSe. No other start was tried, so a lower state may exist, and a real alloy's spins may be disordered. The mixing energy is taken from each end member's own lowest state, which for BeSe has no moments.", "Without a U, r²SCAN's gap in a compound with moments on an open d shell can be several times too narrow, or missing.", "r²SCAN can choose the wrong magnetic order for an end member, or give one to a crystal that really has none.", "The distances are means over each shared site's 4 nearest atoms."], "values": {"band_gap_eV": 3.05, "mixing_energy_meV_per_atom": 52.8, "interaction_parameter_eV_per_shared_site": 0.423, "formation_energy_eV_per_atom": -0.887, "net_spin_moment_μB_per_atom": 0.0, "mean_sizes_of_spin_moments_in_atomic_spheres_μB": {"Mn": 4.2}, "density_g_per_cm3": 4.43, "volume_Å3_per_atom": 20.8, "volume_above_vegards_law_percent": 0.0, "mean_nearest_neighbour_distances_Å": {"Be–Se": 2.28, "Mn–Se": 2.5}}, "structure": {"cell": {"a": 5.501}, "sites": [[{"Be": 0.5, "Mn": 0.5}, "4a", 0, 0, 0], ["Se", "4c", 0.25, 0.25, 0.25]], "relaxed_in": "r²SCAN", "starting_structure": "one between the relaxed BeSe and MnSe, both begun in the structure of BeSe, which is a calculated one from the Materials Project"}, "ground_state": {"method": "r²SCAN", "program": "dft", "energy_above_hull_meV_per_atom": 53}, "notes_on_the_results": {"notes": ["The search for the arrangement kept half of the Mn atoms on the sites of each direction of spin, as a random alloy has them on average.", "The structure is the supercell's average, in BeSe's symmetry, and the atoms lie up to 0.39 Å from its sites. A learned potential took the relaxation's first steps, and DFT finished it.", "The formation energy is relative to antiferromagnetic δ-Mn (lower in r²SCAN than its usual form), hcp Be and trigonal Se.", "The MnSe on the hull lies 40 meV per atom below its usual form, which is in space group Fm-3m (COD 1541251).", "Another structure of this formula, one built by analogy with a form of ZnMnSe₂, in space group R3m, lies 21 meV per atom above the crystal."]}, "run_times": {"this_property": ["r²SCAN single point, 16 runs: from 3 s (2 atoms, 7×7×7 k-mesh, spin-polarised) to 18 s (8 atoms, 256 k-points, spin-polarised) on 4 vCPUs, summing to 2.1 min.", "r²SCAN single point (64 atoms, 36 k-points, spin-polarised): 9.5 min on 16 vCPUs (Intel Xeon).", "r²SCAN relaxation, 5 runs: from 5 s (2 atoms, 7×7×7 k-mesh, 4 steps) to 14 s (8 atoms, 75 k-points, spin-polarised, 4 steps) on 4 vCPUs, summing to 45 s.", "r²SCAN relaxation (64 atoms, 8 k-points, spin-polarised, 4 steps): 4.3 min on 16 vCPUs (Intel Xeon).", "r²SCAN single point with band energies, 3 runs: from 5 s (2 atoms, 7×7×7 k-mesh, bands at 68 k-points) to 39 s (8 atoms, 256 k-points, bands at 20 k-points, spin-polarised) on 4 vCPUs, summing to 52 s.", "r²SCAN single point with band energies, 3 runs (spin-polarised): from 11 s (8 atoms, 256 k-points, bands at 50 k-points) to 29 min (64 atoms, 36 k-points, bands at 14 k-points) on 16 vCPUs, summing to 46 min.", "The learned potential PET-OMat, first guess at the structure, which DFT may not use (2 atoms): 11 s on 4 vCPUs (AMD EPYC).", "The learned potential PET-OMat, relaxations of the shaken end members, with the choice of their supercell (64 atoms): 17 s on 4 vCPUs (Intel Xeon).", "icet and the learned potential PET-OMat, search for a special quasirandom structure, and its relaxation to start DFT from, 2 runs (64 atoms): 33 to 43 s each on 4 vCPUs (AMD EPYC).", "HSE06 single point (64 atoms, 4 k-points, spin-polarised): 94 s on 32 vCPUs (Intel Xeon).", "Together these used 17 vCPU-hours.", "Its runs, timed or not, include those on its pure end members."]}}